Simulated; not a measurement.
{"title": "A matched pair for the selective deposition of HfO₂: Hf(OtBu)₄, with SiMe₂(NMe₂)₂ as the inhibitor, on Cu(111) and on HfO₂", "precursor": "Hf(OtBu)₄ [tetrakis(tert-butoxo)hafnium]", "inhibitor": "SiMe₂(NMe₂)₂ [bis(dimethylamino)dimethylsilane]", "co-reactant": "H₂O [water]", "series": ["Selective deposition: each precursor, after SiMe₂(NMe₂)₂ [bis(dimethylamino)dimethylsilane], on two surfaces. The first is bare Cu(111), and the second is amorphous HfO₂ with 6.7 OH per nm²", "Selective deposition: Hf(OtBu)₄ [tetrakis(tert-butoxo)hafnium], after each inhibitor, on two surfaces. The first is bare Cu(111), and the second is amorphous HfO₂ with 6.7 OH per nm²"], "method": "Plane-wave PAW DFT, on periodic slabs. Learned potentials quenched any glass and proposed the poses and paths, and r²SCAN+rVV10 refined the lowest, so it gives the structures, bond lengths and charges. The other functionals' energies are single points on those structures, with hybrids only where the slab has a gap. A lower pose or path may exist, and only a few sorts of first reaction were searched. On a layer those were up to three sorts at what is left of the surface, and one attack on the inhibitor.", "known_errors": "Such calculations failed our test of whether they predict a measured selectivity. A kinetic rule, which we fixed beforehand, turned their energies into a call of growth on one surface, on the other, or with no selectivity. It was right for 22 of 50 published cases (44%), where always saying “no selectivity” is right for 25. Of the 25 selective cases it got 6 and had 3 backwards, and it called 9 of the other 25 selective. Where all the functionals agreed it was right for 19 of 38. On 24 further cases it got 11, as does that same guess. This tests the slabs, the energies and that rule together, and says nothing of any one energy's accuracy. The simpler comparisons of rates that are given here weren't tested themselves, and neither they nor the methods' agreement should be read as a forecast of whether or where a film grows. Each surface is one small, ideal patch, which is taken to stay as it is. A rate is that of the most reactive site that was found, however scarce, so a face with few such sites can seem as reactive as one with many. Steps, grain boundaries, dirt, later reactions, the precursor's decomposition in the gas and the growth of nuclei are left out, so a ratio of first steps' rates isn't a film's selectivity. This method's transition states missed our check against measurements: r²SCAN+rVV10 put 18 of 19, mostly of small molecules on silicon and metals, lower against the gas than experiments do, and was off by 0.38 eV on average (76% of their mean size, or 3.7 decades in a rate at 250 °C), and rev-vdW-DF2 by 0.30 eV (59%). A second check judged r²SCAN+rVV10's mean errors by pass marks that we fixed beforehand. Its measurements are mostly of small molecules, and its desorptions mostly of weakly bound ones, near 200 K. The 55 free-energy barriers to desorption from metals were 22% off, mostly too high, which passes, but is no better than guessing one value for all (rev-vdW-DF2 was 30% off, mostly too low, and misses). Without Au and Ag r²SCAN+rVV10's error is 32%, which would miss. The 31 on bare oxides and graphite were 18% off, which passes (rev-vdW-DF2 was 29% off, and misses). The 20 prefactors of desorption were 1.5 decades off, mostly too high, which only just passes, but is no better than guessing one value for all. The 16 free-energy barriers to a first reaction on metals were 26% off, mostly too low, which misses (rev-vdW-DF2 was 26% off, mostly too low, and misses). The 14 free-energy barriers to a layer's decomposition on metals were 51% off, mostly too high, which misses, and is no better than guessing one value for all (rev-vdW-DF2 was 50% off, and misses). The worst was four times too high, in a perfect layer that left its fragments no free site, and 3 more layers gave no value. The 10 chances that a precursor reacts at a collision were 4.2 decades off, too high in 8, which misses, and is no better than guessing one value for all (rev-vdW-DF2 was 4.0 decades off, too high in 8, and misses). About half of those references are our estimates from the dose that saturates a face, whereas the calculation is for its best site. The 12 chances that H₂ or CH₄ reacts at a collision with a metal were 1.6 decades off, too high in 12, which passes (rev-vdW-DF2 was 1.0 decades off, too high in 10, and passes). The 43 full layers' densities were 27% off, which misses. On metals the outcome was right for 42 of 43 molecules that react on heating, and 18 of 27 that leave whole, which misses. Another 5 of its slowest cases hadn't ended. No rate was checked for a precursor of Mo, Ru or Hf, on a native oxide, or for any precursor on a layer.", "definitions": "Energies are electronic ones, in eV, with no zero-point term. A binding energy, a top and a reaction energy count from the surface and the molecule apart, and are negative where they lie lower. A reaction's top is its highest saddle, or what stands in for one, and its products may lie higher still. Its barrier is that top above the whole molecule's bound state, as it's given. No barrier was searched between that state and the gas or a path's start, so the desorption barrier is taken as the binding's size. A reaction's values are those of the site where its path was followed, and its product may lie lower at another. A table of the fastest reaction's rates takes each method's own fastest at each temperature. But on a layer each reaction's way in from the gas was followed too, and gives the top where it's the harder step. A layer's loss counts from the intact layer, with any co-reactant apart. It's that of one of the better-held molecules, so a weaker one may go sooner, and the last ones later. A method that has no value for it is given r²SCAN+rVV10's in the fates. Those and the uptakes are a freshly dosed layer's, before any co-reactant. A star marks what is bound to the surface, and ·H a molecule or ligand that has taken up a hydrogen.", "rates": {"about": "Rates are by transition-state theory, from each named method's energies on r²SCAN+rVV10's structures, with a value for each temperature. The spread is the range of the methods' logarithms. rev-vdW-DF2 and optB88-vdW are close kin, so their agreement shows little. Gases are ideal, with their translation, rigid rotation, symmetry number and spin. Calculated vibrations are r²SCAN+rVV10's harmonic ones, of the whole molecule and of the surface's light atoms that it engages. A small imaginary one counts as real, and any under 50 cm⁻¹ is raised to that. Estimated vibrations come from a rule of ours, which turns a gas's rigid motions into soft vibrations and is fitted to calculated ones, so their prefactors are only typical ones. On 919 calculated states, most of them outside that fit, it misses the free energy's thermal part by 12% on average (about 13-fold in a rate at 280 °C), and by far more with bulky ligands, so it's shifted to match a like calculated state where there is one. For a bulky precursor that is bonded or reacting on an insulator's layer, that shift instead comes from fits of ours to how tightly its structure is held, made on about 4,000 calculated states. With each face left out in turn, they miss those states' thermal part by 5% on average (about threefold in a rate at 250 °C). They're less sure in the most crowded states, and at a top that is no saddle. Every site is taken to cover 0.2 nm², to match the calculated one, to ignore its neighbours and to trap each molecule that strikes it while it's empty. Desorption follows from that by detailed balance. “At once” marks a constant over kT/h, about 10¹³ s⁻¹, where this theory fails and no spread is given. A reaction's rate is how fast an unreacted site is converted for good, if that were its only reaction. A product can fall back until its by-product leaves, or until a further step uses it up, which is assumed to take a second. Only the time that a site spends unreacted is counted, so a rate can exceed that step's. A layer's group that leaves as a molecule counts as lost only once it's in the gas. An H atom that splits off an arriving molecule on a metal is assumed not to return. The rate includes the wait for a molecule, so it can't exceed the collisions, and methods that all reach that limit may still differ on the barrier. Tunnelling, other conformers and a weakly bound molecule's free gliding are left out, so the spread isn't the whole error. These are single steps on an ideal face, and not rates of growth.", "celsius": [150, 250, 350], "pressures_Pa": {"precursor": 10, "inhibitor": 100, "co-reactant": 100}}, "surfaces": {"Cu(111)": {"is": "bare Cu(111)", "work_function_eV": {"r²SCAN+rVV10": 4.94}}, "HfO₂": {"is": "amorphous HfO₂ with 6.7 OH per nm²", "note": "This is one patch of 1.2 nm² of one glass, whose sites differ from each other and from other patches'.", "slab's_band_edges_from_the_vacuum_eV": {"r²SCAN+rVV10": {"highest_filled": -5.68, "lowest_empty": -1.39}, "HSE06-D3(BJ)": {"highest_filled": -6.37, "lowest_empty": -1.07}}}}, "precursor_on_the_clean_surfaces": {"Cu(111)": {"cell": "1.48 nm², 108 atoms before the gas, 3×3 k-points and 540 eV", "whole_molecule": {"held_by": "4 bonds between its Hf and the face's Cu and 2 bonds between its O and the face's Cu", "shortest_distances_Å": {"its Hf to the face's Cu": 2.94, "its O to the face's Cu": 2.05}, "its_most_stretched_bond": "Hf–O, by 10%", "bader_charge_of_the_bound_molecule_e": -0.1, "binding_energy_eV": {"r²SCAN+rVV10": -1.62, "rev-vdW-DF2": -0.87, "optB88-vdW": -1.29, "spread": "0.75 eV (46%)"}, "vibrations": "calculated", "desorption": {"log10_prefactor_per_second_at_250_C": 22.0, "log10_rate_constant_per_second": {"r²SCAN+rVV10": [2.8, 6.5, 8.9], "rev-vdW-DF2": [11.7, "at once", "at once"], "optB88-vdW": [6.7, 9.7, 11.6], "spread": [8.9, null, null]}}}, "fastest_reaction_by_r²SCAN+rVV10_at_250_C": {"equation": "Hf(OtBu)₄ → Hf(OtBu)₃* + OtBu*", "doubts": ["Some of these results are doubtful; see the notes after them."], "sort": "scission of its Hf–OtBu bond", "lengths_at_its_top_Å": {"Hf–O, parting": 3.09}, "bader_charge_of_the_gas's_atoms_at_its_end_e": -0.12, "barrier_eV": {"r²SCAN+rVV10": 0.59, "rev-vdW-DF2": 0.52, "optB88-vdW": 0.53, "spread": "0.07 eV (12%)"}, "top_eV": {"r²SCAN+rVV10": -1.03, "rev-vdW-DF2": -0.35, "optB88-vdW": -0.76, "spread": "0.68 eV (66%)"}, "reaction_energy_eV": {"r²SCAN+rVV10": -1.97, "rev-vdW-DF2": -1.26, "optB88-vdW": -1.66, "spread": "0.71 eV (36%)"}, "vibrations": "calculated", "log10_prefactor_per_second_at_250_C": 13.8, "notes_on_the_results": {"doubts": ["By r²SCAN+rVV10 at 250 °C its product mostly falls back, so its rate rests on the assumed further step, and would be higher if that is quicker, as when its parts move apart on the metal or one of them desorbs.", "On its path the molecule comes near its periodic image, so the values include that contact.", "Its reaction energy is that of a lower form of the product, to which no way was calculated."]}}, "log10_rate_of_the_fastest_reaction_per_site_per_second": {"r²SCAN+rVV10": [4.1, 3.0, 0.1], "rev-vdW-DF2": [-1.0, -3.8, -5.7], "optB88-vdW": [3.6, 0.0, -2.5], "spread": [5.1, 6.8, 5.8]}, "other_reactions": [{"equation": "Hf(OtBu)₄ → C₁₆H₃₅HfO₄* + H*, by C–H scission", "doubts": ["Some of these results are doubtful; see the notes after them."], "r²SCAN+rVV10": {"reaction_energy_eV": -1.03}, "notes_on_the_results": {"doubts": ["Its reaction energy is that of a lower form of the product, to which no way was calculated."]}}]}, "HfO₂": {"cell": "2.39 nm², 210 atoms before the gas, 1×1 k-points and 540 eV", "whole_molecule": {"held_by": "2 bonds between its Hf and the face's O, 1 bond between its O and the face's Hf and 3 hydrogen bonds between its O and the face's H", "shortest_distances_Å": {"its Hf to the face's O": 2.16, "its O to the face's Hf": 2.27, "its O to the face's H": 1.61}, "its_most_stretched_bond": "Hf–O, by 17%", "bader_charge_of_the_bound_molecule_e": 0.02, "binding_energy_eV": {"r²SCAN+rVV10": -2.5, "rev-vdW-DF2": -1.85, "optB88-vdW": -2.44, "HSE06-D3(BJ)": -2.52, "ωB97M-V": -2.71, "spread": "0.86 eV (34%)"}, "vibrations": "calculated", "desorption": {"log10_prefactor_per_second_at_250_C": 25.4, "log10_rate_constant_per_second": {"r²SCAN+rVV10": [-3.1, 2.4, 6.1], "rev-vdW-DF2": [4.8, 8.7, 11.4], "optB88-vdW": [-2.4, 3.0, 6.5], "HSE06-D3(BJ)": [-3.2, 2.3, 6.0], "ωB97M-V": [-5.5, 0.4, 4.4], "spread": [10.3, 8.3, 7.0]}}}, "fastest_reaction_by_r²SCAN+rVV10_at_250_C": {"equation": "O–H* + Hf(OtBu)₄ → O–Hf(OtBu)₃* + tBuOH", "sort": "exchange of its OtBu with the face's O–H", "lengths_at_its_top_Å": {"O–H, parting": 1.21, "H–O, forming": 1.22, "Hf–O, forming": 2.18}, "barrier_eV": {"r²SCAN+rVV10": 0.43, "rev-vdW-DF2": 0.34, "optB88-vdW": 0.39, "HSE06-D3(BJ)": 0.38, "ωB97M-V": 0.58, "spread": "0.24 eV (56%)"}, "top_eV": {"r²SCAN+rVV10": -2.08, "rev-vdW-DF2": -1.5, "optB88-vdW": -2.05, "HSE06-D3(BJ)": -2.13, "ωB97M-V": -2.12, "spread": "0.63 eV (30%)"}, "reaction_energy_with_the_by_product_in_the_gas_eV": {"r²SCAN+rVV10": -1.41, "rev-vdW-DF2": -1.07, "optB88-vdW": -1.36, "HSE06-D3(BJ)": -1.52, "ωB97M-V": -1.38, "spread": "0.45 eV (32%)"}, "desorption_barrier_of_the_by_product_eV": {"r²SCAN+rVV10": 0.82, "rev-vdW-DF2": 0.6, "optB88-vdW": 0.87, "HSE06-D3(BJ)": 0.81, "ωB97M-V": 0.93, "spread": "0.33 eV (40%)"}, "vibrations": "calculated", "log10_prefactor_per_second_at_250_C": 13.3, "notes_on_the_results": {"doubts": ["A neighbouring proton served, and at the path's end its group hasn't got the reacting group's own in return."]}}, "log10_rate_of_the_fastest_reaction_per_site_per_second": {"r²SCAN+rVV10": [4.1, 4.0, 4.0], "rev-vdW-DF2": [4.1, 4.0, 3.7], "optB88-vdW": [4.1, 4.0, 4.0], "HSE06-D3(BJ)": [4.1, 4.0, 4.0], "ωB97M-V": [4.1, 4.0, 4.0], "spread": [0.0, 0.0, 0.3]}, "other_reactions": [{"equation": "Hf(OtBu)₄ → Hf(OtBu)₃* + OtBu*", "doubts": ["Its top is the highest structure on the lowest way through all that DFT's search calculated, and may be no true saddle.", "Some of these results are doubtful; see the notes after them."], "r²SCAN+rVV10": {"reaction_energy_eV": -1.97}, "notes_on_the_results": {"doubts": ["At 250 °C its product mostly falls back.", "Its reaction energy is that of a lower form of the product, to which no way was calculated."]}}]}}, "inhibitor_on_the_clean_surfaces": {"Cu(111)": {"cell": "0.88 nm², 64 atoms before the gas, 4×4 k-points and 510 eV", "whole_molecule": {"held_by": "no bond or hydrogen bond, going by distances", "shortest_distances_Å": {"its N to the face's Cu": 2.35}, "its_most_stretched_bond": "Si–N, by 3%", "bader_charge_of_the_bound_molecule_e": 0.01, "binding_energy_eV": {"r²SCAN+rVV10": -1.16, "rev-vdW-DF2": -0.77, "optB88-vdW": -0.94, "spread": "0.39 eV (34%)"}, "vibrations": "calculated", "desorption": {"log10_prefactor_per_second_at_250_C": 19.7, "log10_rate_constant_per_second": {"r²SCAN+rVV10": [6.9, 9.4, 11.0], "rev-vdW-DF2": [11.5, "at once", "at once"], "optB88-vdW": [9.5, 11.5, 12.8], "spread": [4.6, null, null]}}}, "fastest_reaction_by_r²SCAN+rVV10_at_250_C": {"equation": "SiMe₂(NMe₂)₂ → C₆H₁₇N₂Si* + H*, by C–H scission", "doubts": ["Some of these results are doubtful; see the notes after them."], "sort": "scission of one of its C–H bonds", "lengths_at_its_top_Å": {"C–H, parting": 1.96}, "bader_charge_of_the_gas's_atoms_at_its_end_e": -0.38, "barrier_eV": {"r²SCAN+rVV10": 1.09, "rev-vdW-DF2": 0.92, "optB88-vdW": 0.98, "spread": "0.17 eV (16%)"}, "top_eV": {"r²SCAN+rVV10": -0.06, "rev-vdW-DF2": 0.15, "optB88-vdW": 0.04, "spread": "0.21 eV"}, "reaction_energy_eV": {"r²SCAN+rVV10": -0.47, "rev-vdW-DF2": -0.07, "optB88-vdW": -0.18, "spread": "0.40 eV (85%)"}, "vibrations": "calculated", "log10_prefactor_per_second_at_250_C": 14.9, "notes_on_the_results": {"doubts": ["By r²SCAN+rVV10 at 250 °C its H could return within a second, so its rate holds only if that H is carried off.", "Its reaction energy is that of a lower form of the product, to which no way was calculated."]}}, "log10_rate_of_the_fastest_reaction_per_site_per_second": {"r²SCAN+rVV10": [1.8, 1.5, 1.3], "rev-vdW-DF2": [-0.7, -0.6, -0.5], "optB88-vdW": [0.6, 0.5, 0.4], "spread": [2.5, 2.1, 1.8]}, "other_reactions": [{"equation": "SiMe₂(NMe₂)₂ → SiMe₂(NMe₂)* + NMe₂*", "doubts": ["Some of these results are doubtful; see the notes after them."], "r²SCAN+rVV10": {"reaction_energy_eV": -0.65}, "notes_on_the_results": {"doubts": ["At 250 °C its product mostly falls back.", "Another proposed path, which might be lower, came to nothing in DFT.", "On its path the molecule comes near its periodic image, so the values include that contact.", "Its reaction energy is that of a lower form of the product, to which no way was calculated."]}}]}, "HfO₂": {"cell": "1.19 nm², 105 atoms before the gas, 1×1 k-points and 540 eV", "whole_molecule": {"held_by": "1 bond between its N and the face's Hf", "shortest_distances_Å": {"its N to the face's Hf": 2.64}, "its_most_stretched_bond": "Si–N, by 5%", "bader_charge_of_the_bound_molecule_e": 0.03, "binding_energy_eV": {"r²SCAN+rVV10": -1.23, "rev-vdW-DF2": -0.95, "optB88-vdW": -1.27, "HSE06-D3(BJ)": -1.35, "ωB97M-V": -1.39, "spread": "0.44 eV (36%)"}, "vibrations": "calculated", "desorption": {"log10_prefactor_per_second_at_250_C": 19.9, "log10_rate_constant_per_second": {"r²SCAN+rVV10": [6.8, 9.3, 11.0], "rev-vdW-DF2": [10.1, 12.0, "at once"], "optB88-vdW": [6.4, 9.0, 10.7], "HSE06-D3(BJ)": [5.3, 8.1, 10.0], "ωB97M-V": [5.0, 7.8, 9.7], "spread": [5.1, 4.2, null]}}}, "fastest_reaction_by_r²SCAN+rVV10_at_250_C": {"equation": "O–H* + SiMe₂(NMe₂)₂ → O–SiMe₂(NMe₂)* + HNMe₂", "sort": "exchange of its NMe₂ with the face's O–H", "lengths_at_its_top_Å": {"O–H, parting": 1.02, "H–N, forming": 1.61, "Si–O, forming": 2.42}, "barrier_eV": {"r²SCAN+rVV10": 0.66, "rev-vdW-DF2": 0.56, "optB88-vdW": 0.65, "HSE06-D3(BJ)": 0.81, "ωB97M-V": 0.82, "spread": "0.26 eV (39%)"}, "top_eV": {"r²SCAN+rVV10": -0.57, "rev-vdW-DF2": -0.39, "optB88-vdW": -0.61, "HSE06-D3(BJ)": -0.54, "ωB97M-V": -0.57, "spread": "0.22 eV (39%)"}, "reaction_energy_with_the_by_product_in_the_gas_eV": {"r²SCAN+rVV10": -1.39, "rev-vdW-DF2": -1.27, "optB88-vdW": -1.4, "HSE06-D3(BJ)": -1.47, "ωB97M-V": -1.35, "spread": "0.20 eV (14%)"}, "desorption_barrier_of_the_by_product_eV": {"r²SCAN+rVV10": 0.76, "rev-vdW-DF2": 0.74, "optB88-vdW": 0.87, "HSE06-D3(BJ)": 0.85, "ωB97M-V": 0.75, "spread": "0.13 eV (17%)"}, "vibrations": "calculated", "log10_prefactor_per_second_at_250_C": 11.0}, "log10_rate_of_the_fastest_reaction_per_site_per_second": {"r²SCAN+rVV10": [1.9, 0.8, 0.1], "rev-vdW-DF2": [-0.2, -0.9, -1.3], "optB88-vdW": [2.4, 1.2, 0.4], "HSE06-D3(BJ)": [1.3, 0.6, -0.1], "ωB97M-V": [1.3, 0.8, 0.0], "spread": [2.6, 2.1, 1.7]}, "other_reactions": [{"equation": "SiMe₂(NMe₂)₂ → SiMe₂(NMe₂)* + NMe₂*", "doubts": ["Some of these results are doubtful; see the notes after them."], "r²SCAN+rVV10": {"reaction_energy_eV": -0.83}, "notes_on_the_results": {"doubts": ["At 250 °C its product mostly falls back.", "Its reaction energy is that of a lower form of the product, to which no way was calculated."]}}]}}, "inhibitor_layers": {"Cu(111)": {"form": "a layer of SiC₆H₁₇N₂ from SiMe₂(NMe₂)₂, held by C–Cu bonds (SiMe₂(NMe₂)₂ → SiC₆H₁₇N₂* + ½ H₂)", "molecules_in_the_cell": 3, "molecules_per_nm2": 2.0, "height_Å": 6.1, "bonds_to_the_face": {"C–Cu": {"for_each_molecule": 1.7, "mean_Å": 2.16}, "N–Cu": {"for_each_molecule": 0.7, "mean_Å": 2.19}}, "share_of_the_face_hidden_from_above": 0.95, "widest_opening_from_above_Å": 1.1, "widest_opening_with_one_missing_Å": 5.5, "energy_of_adding_the_first_eV": {"r²SCAN+rVV10": -0.42, "rev-vdW-DF2": 0.03, "optB88-vdW": -0.05, "spread": "0.45 eV (107%)"}, "notes_on_the_results": {"doubts": ["By r²SCAN+rVV10 this form wouldn't be taken up in 100 s at 100 Pa and then stay for a second, between 100 and 300 °C, so the layer may not form.", "At 200 °C, with the inhibitor at 100 Pa and what it gives off at 0.1 Pa, this layer's free energy is about 1.4 eV a cell above that of the clean face, by r²SCAN+rVV10 and a lone molecule's thermal terms. So it would fill only with more of the inhibitor, or less of that gas."]}}, "HfO₂": {"form": "a layer of SiC₄H₁₂N from SiMe₂(NMe₂)₂, held by Si–O bonds, in place of some of the face's H (SiMe₂(NMe₂)₂ + H* → SiC₄H₁₂N* + C₂H₇N)", "molecules_in_the_cell": 2, "molecules_per_nm2": 1.7, "height_Å": 3.8, "bonds_to_the_face": {"Si–O": {"for_each_molecule": 1.0, "mean_Å": 1.63}}, "hydrogen_bonds": {"the face's O–H to its N": {"for_each_molecule": 1.0, "mean_Å": 1.73}}, "share_of_the_face_hidden_from_above": 0.65, "widest_opening_from_above_Å": 3.9, "widest_opening_with_one_missing_Å": 8.4, "face's_protons_left_in_the_cell": {"O–H": 6}, "energy_of_adding_the_first_eV": {"r²SCAN+rVV10": -1.39, "rev-vdW-DF2": -1.26, "optB88-vdW": -1.4, "HSE06-D3(BJ)": -1.47, "ωB97M-V": -1.35, "spread": "0.21 eV (15%)"}, "loss_by_heat": {"equation": "C₄H₁₂NOSi* + H* → C₄H₁₃NOSi", "top_eV": {"r²SCAN+rVV10": 1.0, "rev-vdW-DF2": 1.06, "optB88-vdW": 1.05, "HSE06-D3(BJ)": 1.04, "ωB97M-V": 0.95, "spread": "0.11 eV (11%)"}, "note": "In r²SCAN+rVV10 its top is crossed far faster than this, and the rate is set by the escape of what leaves.", "reaction_energy_with_the_by_product_adsorbed_eV": {"r²SCAN+rVV10": 0.96, "rev-vdW-DF2": 1.02, "optB88-vdW": 0.99, "HSE06-D3(BJ)": 0.99, "ωB97M-V": 0.86, "spread": "0.16 eV (17%)"}, "reaction_energy_with_the_by_product_in_the_gas_eV": {"r²SCAN+rVV10": 2.64, "rev-vdW-DF2": 2.44, "optB88-vdW": 2.71, "HSE06-D3(BJ)": 2.67, "ωB97M-V": 2.68, "spread": "0.27 eV (10%)"}, "vibrations": "calculated", "log10_rate_per_molecule_per_second": {"r²SCAN+rVV10": [-11.4, -5.6, -1.7], "rev-vdW-DF2": [-9.0, -3.6, 0.0], "optB88-vdW": [-12.2, -6.2, -2.2], "HSE06-D3(BJ)": [-11.7, -5.9, -1.9], "ωB97M-V": [-11.9, -6.0, -2.0], "spread": [3.2, 2.6, 2.2]}}, "loss_by_H₂O": {"equation": "C₄H₁₂NOSi* + H₂O → C₄H₁₃NOSi + OH*", "top_eV": {"r²SCAN+rVV10": -0.08, "rev-vdW-DF2": -0.01, "optB88-vdW": -0.1, "HSE06-D3(BJ)": 0.02, "ωB97M-V": -0.02, "spread": "0.12 eV"}, "note": "In r²SCAN+rVV10 its top is crossed far faster than this, and the rate is set by the escape of what leaves.", "reaction_energy_with_the_by_product_adsorbed_eV": {"r²SCAN+rVV10": -0.1, "rev-vdW-DF2": -0.01, "optB88-vdW": -0.12, "HSE06-D3(BJ)": -0.01, "ωB97M-V": -0.11, "spread": "0.11 eV (110%)"}, "reaction_energy_with_the_by_product_in_the_gas_eV": {"r²SCAN+rVV10": 0.99, "rev-vdW-DF2": 0.94, "optB88-vdW": 1.13, "HSE06-D3(BJ)": 1.14, "ωB97M-V": 1.01, "spread": "0.20 eV (20%)"}, "vibrations": "calculated", "log10_rate_per_molecule_per_second": {"r²SCAN+rVV10": [-3.0, -0.9, 0.6], "rev-vdW-DF2": [-2.5, -0.4, 0.9], "optB88-vdW": [-4.8, -2.3, -0.6], "HSE06-D3(BJ)": [-4.9, -2.4, -0.7], "ωB97M-V": [-3.3, -1.1, 0.4], "spread": [2.4, 2.0, 1.6]}}}}, "precursor_on_a_full_layer": {"Cu(111)": "It wasn't calculated, since this layer isn't shown to stay at any of these temperatures, by any of the methods.", "HfO₂": {"cell": "1.19 nm², with 139 atoms in the slab and its layer, 1×1 k-points and a cutoff of 540 eV", "doubts": ["Some of these results are doubtful; see the notes after them."], "not_searched": ["The clean face's reaction Hf(OtBu)₄ → Hf(OtBu)₃* + OtBu* wasn't searched here."], "whole_molecule": {"held_by": "no bond or hydrogen bond, going by distances", "shortest_distances_Å": {"its Hf to an inhibitor's H": 2.95}, "height_of_its_Hf_above_the_undisturbed_layer's_highest_heavy_atom_Å": 0.9, "bader_charge_of_the_bound_molecule_e": 0.0, "binding_energy_eV": {"r²SCAN+rVV10": -1.17, "rev-vdW-DF2": -0.92, "optB88-vdW": -1.56, "HSE06-D3(BJ)": -1.28, "ωB97M-V": -1.37, "spread": "0.64 eV (55%)"}, "vibrations": "estimated", "desorption": {"log10_prefactor_per_second_at_250_C": 20.8, "log10_rate_constant_per_second": {"r²SCAN+rVV10": [8.3, 10.7, 12.3], "rev-vdW-DF2": [11.1, 13.0, "at once"], "optB88-vdW": [3.6, 6.9, 9.1], "HSE06-D3(BJ)": [6.9, 9.6, 11.4], "ωB97M-V": [5.8, 8.7, 10.6], "spread": [7.5, 6.1, null]}}}, "fastest_reaction_by_r²SCAN+rVV10_at_250_C": {"equation": "O–H* + Hf(OtBu)₄ → O–Hf(OtBu)₃* + tBuOH", "doubts": ["Some of these results are doubtful; see the notes after them."], "sort": "exchange of its OtBu with the face's O–H", "lengths_at_its_top_Å": {"O–H, parting": 0.96, "H–O, forming": 1.96, "Hf–O, forming": 3.09}, "barrier_eV": {"r²SCAN+rVV10": 1.76, "rev-vdW-DF2": 1.64, "optB88-vdW": 1.63, "HSE06-D3(BJ)": 1.74, "ωB97M-V": 1.78, "spread": "0.15 eV (9%)"}, "top_eV": {"r²SCAN+rVV10": 0.59, "rev-vdW-DF2": 0.72, "optB88-vdW": 0.06, "HSE06-D3(BJ)": 0.46, "ωB97M-V": 0.41, "spread": "0.66 eV (112%)"}, "reaction_energy_with_the_by_product_in_the_gas_eV": {"r²SCAN+rVV10": 0.54, "rev-vdW-DF2": 0.76, "optB88-vdW": 0.27, "HSE06-D3(BJ)": 0.49, "ωB97M-V": 0.41, "spread": "0.49 eV (91%)"}, "vibrations": "calculated and estimated", "log10_prefactor_per_second_at_250_C": 12.7, "notes_on_the_results": {"doubts": ["Its saddle wasn't followed down to the reactants and the products.", "The search drew one of the face's own O atoms 2.2 Å up, and the energies include that. No barrier to that was calculated.", "The search drew one of the face's own O atoms 2.2 Å up in the products, and the energies include that. No barrier to that was calculated.", "Other bonds changed too, or an inhibitor was pushed up, and the energies include that."]}}, "log10_rate_of_the_fastest_reaction_per_site_per_second": {"r²SCAN+rVV10": [-12.3, -10.8, -9.7], "rev-vdW-DF2": [-13.8, -12.0, -11.0], "optB88-vdW": [-6.7, -5.7, -5.5], "HSE06-D3(BJ)": [-10.8, -9.5, -8.7], "ωB97M-V": [-10.2, -9.1, -8.3], "spread": [7.1, 6.3, 5.5]}, "notes_on_the_results": {"doubts": ["The bound precursor comes within 2.4 Å of its periodic image, so its energy includes that contact."]}}}, "precursor_on_a_layer_with_one_molecule_missing": {"Cu(111)": "It wasn't calculated, since this layer isn't shown to stay at any of these temperatures, by any of the methods.", "HfO₂": {"cell": "1.19 nm², with 122 atoms in the slab and its layer, 1×1 k-points and a cutoff of 540 eV", "doubts": ["Some of these results are doubtful; see the notes after them."], "not_searched": ["The clean face's reaction Hf(OtBu)₄ → Hf(OtBu)₃* + OtBu* wasn't searched here."], "whole_molecule": {"held_by": "no bond or hydrogen bond, going by distances", "shortest_distances_Å": {"its H to the face's Hf": 3.03}, "height_of_its_Hf_above_the_undisturbed_layer's_highest_heavy_atom_Å": -0.4, "bader_charge_of_the_bound_molecule_e": -0.01, "binding_energy_eV": {"r²SCAN+rVV10": -1.43, "rev-vdW-DF2": -1.16, "optB88-vdW": -1.84, "HSE06-D3(BJ)": -1.66, "ωB97M-V": -1.63, "spread": "0.68 eV (48%)"}, "vibrations": "estimated", "desorption": {"log10_prefactor_per_second_at_250_C": 20.8, "log10_rate_constant_per_second": {"r²SCAN+rVV10": [5.1, 8.2, 10.2], "rev-vdW-DF2": [8.3, 10.7, 12.3], "optB88-vdW": [0.3, 4.2, 6.9], "HSE06-D3(BJ)": [2.4, 5.9, 8.3], "ωB97M-V": [2.8, 6.2, 8.6], "spread": [8.0, 6.5, 5.4]}}}, "fastest_reaction_by_r²SCAN+rVV10_at_250_C": {"equation": "O–H* + Hf(OtBu)₄ → O–Hf(OtBu)₃* + tBuOH", "doubts": ["Some of these results are doubtful; see the notes after them."], "sort": "exchange of its OtBu with the face's O–H", "lengths_at_its_top_Å": {"O–H, parting": 1.2, "H–O, forming": 1.23, "Hf–O, forming": 2.5}, "barrier_eV": {"r²SCAN+rVV10": 0.39, "rev-vdW-DF2": 0.58, "optB88-vdW": 0.56, "HSE06-D3(BJ)": 0.52, "ωB97M-V": 0.46, "spread": "0.19 eV (49%)"}, "top_eV": {"r²SCAN+rVV10": -1.04, "rev-vdW-DF2": -0.58, "optB88-vdW": -1.28, "HSE06-D3(BJ)": -1.14, "ωB97M-V": -1.16, "spread": "0.70 eV (67%)"}, "reaction_energy_with_the_by_product_in_the_gas_eV": {"r²SCAN+rVV10": -1.03, "rev-vdW-DF2": -0.7, "optB88-vdW": -1.16, "HSE06-D3(BJ)": -1.2, "ωB97M-V": -1.19, "spread": "0.50 eV (49%)"}, "desorption_barrier_of_the_by_product_eV": {"r²SCAN+rVV10": 0.39, "rev-vdW-DF2": 0.19, "optB88-vdW": 0.47, "HSE06-D3(BJ)": 0.3, "ωB97M-V": 0.48, "spread": "0.29 eV (74%)"}, "vibrations": "calculated and estimated", "log10_prefactor_per_second_at_250_C": 9.5, "notes_on_the_results": {"doubts": ["Other bonds changed too, or an inhibitor was pushed up, and the energies include that."]}}, "log10_rate_of_the_fastest_reaction_per_site_per_second": {"r²SCAN+rVV10": [4.0, 2.9, 1.2], "rev-vdW-DF2": [-0.1, -1.5, -2.5], "optB88-vdW": [3.9, 4.0, 3.1], "HSE06-D3(BJ)": [4.0, 3.6, 2.0], "ωB97M-V": [4.1, 3.8, 2.2], "spread": [4.2, 5.5, 5.6]}, "notes_on_the_results": {"doubts": ["The bound precursor comes within 2.6 Å of its periodic image, so its energy includes that contact."]}}}, "comparison": {"about": "These are calculated steps on ideal slabs, and no forecast of whether or where a film grows, even where the methods agree. A rule that we built on such steps called 22 of 50 published cases of selective deposition rightly (44%), where always saying “no selectivity” gets 25. What follows comes from the same states as the rates above. The precursor's uptake is how often an empty site gains it for at least a second. Where the bound molecule stays that long, every collision is assumed to count, less any that a calculated saddle before that state turns back. Otherwise it's the collisions times the chance of its likeliest reaction that leaves its central atom there. It has a range where a product can fall back or carry that atom off, or where the whole molecule, if it ignored its neighbours, would fill most sites but leaves within a second, as the further step that uses that state up takes a second or no time. Where r²SCAN+rVV10 has a by-product leave within that second, its calculated exit is the further step, and gives no range. By our own criterion the inhibitor stays where a lone molecule takes the layer's form within 100 s at 100 Pa, and then can't return to the gas within a second. A form that loses an H to a metal, or an acidic one to a bare metallic nitride's N or a metal's adsorbed O (whose hop to the metal is assumed), stays instead unless it's over 0.2 eV uphill in free energy, with that H adsorbed or gone as H₂ at 0.1 Pa, and always where we lack the H's energy. The layer is then taken to be complete, unless heat removes one of its molecules, or takes one over the top of a scission on a metal (other than a β hydrogen's), within a second, which may only thin it, and the precursor then has no rate. Nor has it where a form that wouldn't last crosses such a top, or loses one of two fragments other than H, sooner than it returns to the gas. Otherwise, where no form stays the surface is taken to be clean, though a few molecules may still break there, and where only another form does, whose layer wasn't calculated, the precursor has no rate. A layer is full by our own cut-off on what a further molecule gains, and a missing molecule's site is as it was before the inhibitor came. Further bonds, cross-links and reactions of a molecule's leftover ligands are left out, and only a few sorts of loss were searched. A form that has given off a by-product is assumed not to return, though on a hydroxylated oxide it might, by taking a neighbouring OH's proton.", "the_inhibitor's_fate": {"Cu(111)": {"r²SCAN+rVV10": ["has no known fate (its layer's energies and a lone molecule's disagree)", "doesn't stay", "doesn't stay"], "rev-vdW-DF2": ["doesn't stay", "doesn't stay", "doesn't stay"], "optB88-vdW": ["doesn't stay", "doesn't stay", "doesn't stay"]}, "HfO₂": {"r²SCAN+rVV10": ["stays", "stays", "stays"], "rev-vdW-DF2": ["stays", "stays", "stays"], "optB88-vdW": ["stays", "stays", "stays"], "HSE06-D3(BJ)": ["stays", "stays", "stays"], "ωB97M-V": ["stays", "stays", "stays"]}}, "log10_of_the_precursor's_uptake_on_Cu(111)_over_that_on_HfO₂": {"without the inhibitor": {"r²SCAN+rVV10": [0.0, -1.0, "-3.9 to -0.2"], "rev-vdW-DF2": [-5.1, "-7.8 to -4.9", "-9.4 to -5.1"], "optB88-vdW": [-0.5, "-4.0 to -1.0", "-6.5 to -2.1"], "spread": [5.1, 6.8, 5.5]}}, "at_250_C": {"the inhibitor": "By r²SCAN+rVV10, on Cu(111) the inhibitor doesn't stay, and on HfO₂ it stays. On HfO₂ H₂O removes a better-held molecule of the layer in about 10^1 s (C₄H₁₂NOSi* + H₂O → C₄H₁₃NOSi + OH*, +1.0 eV). What that leaves can differ from the calculated gap. On HfO₂ one more molecule would still lower the free energy, by about 0.7 eV, so a real layer may be denser, and may block better. On HfO₂ each of its molecules keeps a reactive group on its Si, whose further reactions are left out. The film's own surface is like HfO₂, so in this model further doses of the inhibitor would fare on the film as they do there.", "without the inhibitor": "By r²SCAN+rVV10, on Cu(111) the precursor is taken up by reacting (Hf(OtBu)₄ → Hf(OtBu)₃* + OtBu*), at about 10^3 s⁻¹. On HfO₂ the precursor is taken up by reacting (O–H* + Hf(OtBu)₄ → O–Hf(OtBu)₃* + tBuOH), at about 10^4 s⁻¹. Its calculated uptake is at least tenfold faster on HfO₂ by all 3 methods. It's over 1 s⁻¹ on both by r²SCAN+rVV10 and optB88-vdW."}}, "run_times": {"about": "Measured hours of all the calculations that this pair draws on, most of which other records share. A card is a GPU.", "programs": ["dft", "dft", "PET-MAD-S 1.6.0", "dft-python", "simple-dftd3 1.7"], "r²SCAN+rVV10": {"core_hours": 4149.49}, "rev-vdW-DF2": {"core_hours": 168.45}, "optB88-vdW": {"core_hours": 211.02}, "HSE06-D3(BJ)": {"core_hours": 95.37, "card_hours": 0.38}, "ωB97M-V": {"core_hours": 283.94, "card_hours": 0.94}, "searches, and other runs": {"core_hours": 1033.87, "card_hours": 0.32}}}